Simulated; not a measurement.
{"subject": "Diffusion of one Al adatom at a B step (with a triangular microfacet) of Pd(111)", "series": ["Adatoms at a B step (with a triangular microfacet) of Pd(111), in which the adatom changes", "Al adatoms at a B step (with a triangular microfacet) of metals' close-packed faces, in which the substrate's metal changes"], "substrate": "The cell has Pd₉₆ and one adatom, in 10.96 × 12.85 Å at 90°, and is 24.9 Å high. It was cut from the fcc crystal (a = 3.875 Å in PBEsol), with close-packed rows along x, and its lowest 48 atoms are held. The slab is the vicinal (3 3 2) face, whose straight steps have no kinks and lie only five or six rows apart. The clean slab was relaxed in each semilocal method, also from one random shake, which found nothing lower by over 0.02 eV. No other reconstruction was tried, whatever the real face does.", "method": {"PBEsol": "Plane-wave PAW in the DFT code, with a cutoff of 420 eV (the middle of a smooth one), 3 × 3 k-points centred on Γ, Gaussian smearing of 0.15 eV extrapolated to zero, and a dipole correction. Sites and saddles were run without spin, unless a test of each found a lower magnetic state. Each site and saddle is converged to 0.03 eV/Å on DFT's own forces, and each saddle's DFT curvature along its path is negative or nearly zero, unless a doubt says otherwise. Forces had an SCF tolerance of 1e-6 eV an atom, which is looser than the default. Each energy had the default, and the program's search for lower electronic states. In a magnetic slab that search keeps the order of the slab's moments.", "r²SCAN+rVV10": "Converged in the same way at its own lattice constant (+0.4%), with a cutoff of 450 eV. Its points began at PBEsol's, and it had no search of its own for other sites or paths.", "RPBE": "Converged in the same way at its own lattice constant (+2.7%), with a cutoff of 420 eV. Its points began at PBEsol's, and it had no search of its own for other sites or paths.", "search": "The learned potential PET-MAD-S v1.6.0, corrected to this case's 29 PBEsol points, proposed the structures. From 19 unlike places it found 8 sites and traced 5 paths between sites, and 3 exchanges with one surface atom, of which DFT followed the lowest if it came within about 0.6 eV of the hops. Every energy here is DFT's, but which sites a saddle joins, and the stability of each point in other directions, rest on that corrected potential.", "left_out": "The energies have no zero-point or thermal part, and no spin–orbit coupling. The cell is neutral, and the surface has no defects but those named."}, "known_errors": ["Against 5 measured barriers along steps, r²SCAN+rVV10's median error is 35% (0.27 eV), and against 10 measured Ehrlich–Schwoebel barriers it is 0.15 eV (120% of their mean size), with 0.68 eV the worst. PBEsol's are 39% and 136%, and RPBE's 30% and 98%. Always guessing the median measured value would err by 18% and 0.05 eV (44%), so both miss our marks. It was noticed afterwards that one measured descent probably counts from a trap at the step's brink. Counted so, r²SCAN+rVV10's median error falls to 0.10 eV (85%), which still misses. Real steps have kinks, at which descent can be easier. On flat faces, mostly of metals, r²SCAN+rVV10's barriers have a median error of 26% against 87 measurements, which misses our mark of 20%.", "Against 26 measured adsorption energies of metal atoms, nearly all on metals, r²SCAN+rVV10's median error is 26% (0.53 eV; always guessing the measured median gives 15%), and it binds too strongly in 21. That misses our mark of 10%.", "A harder search from other starts, begun on another potential, was made for 7 random cases of this sort (1 slower one had not ended, and may do worse). It changed none of 27 barriers by over 0.03 eV, and 1 more had a value in only one of the searches. Rearranged structures are only met by chance, and it met one over 0.1 eV below the usual search's lowest in none of those cases.", "In 4 random cases at steps, one more layer with a finer k-mesh and more vacuum changed barriers by a mean of 0.02 eV (4% of their mean size) and at most 0.05 eV, and adsorption energies by a mean of 0.01 eV (1% or less of their mean size) and at most 0.01 eV. It changed one case's Ehrlich–Schwoebel barriers by more, from +0.09 to -0.06 eV by a hop, and from -0.07 to -0.16 by exchange. Wider terraces weren't tried. "], "meanings": "An adsorption energy is from the clean slab and the free atom, and is negative where the atom binds. The terrace's hop runs along the step, between the first and second rows behind the edge's own. A barrier for descending counts from the lowest site at the brink, or from the terrace's if the brink has none. An Ehrlich–Schwoebel barrier is the descent's saddle less that of the terrace's hop. In an exchange the adatom takes the place of an atom of the edge, and pushes it out to the step's foot. Exchange on the terrace and along the foot isn't covered, though on some (100) faces it is the terrace's easier move.", "doubts": ["Some of these results are doubtful; see the notes after them."], "energies_eV": {"barrier for hopping on the terrace": {"PBEsol": 0.16, "r²SCAN+rVV10": 0.175, "RPBE": 0.148}, "barrier for hopping along the step's foot": {"PBEsol": 0.313, "r²SCAN+rVV10": 0.327, "RPBE": 0.272}, "barrier for descending by a hop": {"PBEsol": 0.64, "r²SCAN+rVV10": 0.624, "RPBE": 0.555}, "Ehrlich–Schwoebel barrier, by a hop": {"PBEsol": 0.508, "r²SCAN+rVV10": 0.489, "RPBE": 0.422}, "barrier for descending by exchange": {"PBEsol": 0.114, "r²SCAN+rVV10": 0.1, "RPBE": 0.069}, "Ehrlich–Schwoebel barrier, by exchange": {"PBEsol": -0.017, "r²SCAN+rVV10": -0.036, "RPBE": -0.064}, "energy at the step's foot, from the terrace": {"PBEsol": -1.007, "r²SCAN+rVV10": -1.013, "RPBE": -0.898}, "adsorption energy at the step's foot": {"PBEsol": -5.992, "r²SCAN+rVV10": -5.895, "RPBE": -5.025}, "adsorption energy in the rearranged structure": {"PBEsol": -6.188}}, "agreement_between_methods": ["The barrier for hopping along the step's foot spans 0.055 eV among these 3 methods, or 18% of their mean size.", "The adsorption energy at the step's foot spans 0.967 eV among these 3 methods, or 17% of their mean size.", "Of descent by a hop and descent by exchange, descent by exchange is lower in PBEsol, r²SCAN+rVV10 and RPBE.", "They agree on the sign of each energy that more than one of them gives."], "rates_per_second": {"about": "At 25, 100, 250 and 400 °C, for crossing one copy of that saddle from the site that its barrier counts from, by transition-state theory with no tunnelling or recrossing. Every method takes PBEsol's prefactors, which treat the adatom alone, on a held slab, as a quantum harmonic oscillator. The prefactors haven't been checked against measurements, and an error of 0.1 eV in a barrier changes a rate 49-fold at 25 °C and 5.6-fold at 400 °C.", "hopping on the terrace": {"prefactor": "4.1e12, 4.1e12, 4.1e12, 4.1e12 (from vibrations of 5.4, 5.7 and 9.2 THz at the site, and 7.4 and 9.3 THz across the saddle)", "note": "The barrier is under 3 kT from 400 °C in PBEsol and RPBE. The motion is then no longer by separate hops, and the rate is only a scale.", "PBEsol": "8.2e9, 2.8e10, 1.2e11, 2.6e11", "r²SCAN+rVV10": "4.6e9, 1.8e10, 8.5e10, 2.0e11", "RPBE": "1.3e10, 4.1e10, 1.5e11, 3.2e11", "fastest_over_slowest": "2.9, 2.3, 1.8, 1.6"}, "hopping along the step's foot": {"prefactor": "3.4e12, 3.5e12, 3.5e12, 3.5e12 (from vibrations of 4.5, 7.6 and 8.8 THz at the site, and 7.7 and 11.1 THz across the saddle)", "PBEsol": "1.7e7, 2.0e8, 3.4e9, 1.6e10", "r²SCAN+rVV10": "1.0e7, 1.3e8, 2.5e9, 1.2e10", "RPBE": "8.6e7, 7.3e8, 8.3e9, 3.2e10", "fastest_over_slowest": "8.5, 5.5, 3.4, 2.6"}, "descending by a hop": {"prefactor": "4.8e12, 4.8e12, 4.8e12, 4.8e12 (from vibrations of 5.4, 5.9 and 9.2 THz at the site, and 6.9 and 9.1 THz across the saddle)", "PBEsol": "7.3e1, 1.1e4, 3.3e6, 7.7e7", "r²SCAN+rVV10": "1.4e2, 1.8e4, 4.6e6, 1.0e8", "RPBE": "2.0e3, 1.5e5, 2.1e7, 3.3e8", "fastest_over_slowest": "27, 14, 6.6, 4.3"}, "descending by exchange": {"prefactor": "4.1e12, 4.1e12, 4.1e12, 4.1e12 (assumed to be that for hopping on the terrace, so these rates may be tenfold off or more)", "note": "The barrier is under 3 kT from 25 °C in RPBE, and from 250 °C in PBEsol and r²SCAN+rVV10. The motion is then no longer by separate hops, and the rate is only a scale.", "PBEsol": "4.9e10, 1.2e11, 3.3e11, 5.8e11", "r²SCAN+rVV10": "8.4e10, 1.8e11, 4.5e11, 7.3e11", "RPBE": "2.8e11, 4.8e11, 8.9e11, 1.3e12", "fastest_over_slowest": "5.8, 4.1, 2.7, 2.2"}}, "sites_and_saddles_in_PBEsol": {"terrace site": {"nearest_neighbours_A": "2 Pd at 2.36, 1 Pd at 2.37", "distance_beyond_the_edge's_row_A": -3.87, "height_over_the_edge's_row_A": 1.83, "most_displaced_atom_of_the_slab": "Pd, by 0.08 Å", "adatom's_Bader_charge_e": 1.27, "adatom's_Hirshfeld_moment_muB": 0.0, "change_in_the_work_function_eV": -0.3, "atoms_around_the_adatom_A": "Al 0.00 0.00 0.00; Pd 1.43 -0.49 -1.82; Pd -1.43 -0.49 -1.82; Pd 0.00 1.90 -1.41; Pd 0.00 -2.77 -2.22; Pd -2.75 1.85 -1.43; Pd 2.75 1.85 -1.43; Pd 0.00 0.73 -3.90"}, "saddle on the terrace": {"energy_over_the_terrace_site_eV": 0.16, "nearest_neighbours_A": "1 Pd at 2.30, 1 Pd at 2.31, 1 Pd at 2.74", "distance_beyond_the_edge's_row_A": -3.42, "height_over_the_edge's_row_A": 1.81, "most_displaced_atom_of_the_slab": "Pd, by 0.16 Å", "adatom's_Bader_charge_e": 1.21, "adatom's_Hirshfeld_moment_muB": 0.0, "change_in_the_work_function_eV": -0.29, "adatom's_rough_share_of_the_motion_along_the_path": 0.92, "atoms_around_the_adatom_A": "Al 0.00 0.00 0.00; Pd 0.78 1.53 -1.53; Pd -0.73 -0.99 -1.95; Pd -1.96 1.34 -1.37; Pd 2.04 -0.89 -1.77; Pd -0.65 3.75 -1.17; Pd -3.43 -0.92 -1.89; Pd 0.71 -3.23 -2.30; Pd 0.72 0.29 -3.96; Pd 3.49 1.42 -1.50"}, "site at the brink": {"energy_over_the_terrace_site_eV": 0.028, "nearest_neighbours_A": "2 Pd at 2.35, 1 Pd at 2.37", "distance_beyond_the_edge's_row_A": -1.52, "height_over_the_edge's_row_A": 1.77, "most_displaced_atom_of_the_slab": "Pd, by 0.13 Å", "adatom's_Bader_charge_e": 1.26, "adatom's_Hirshfeld_moment_muB": 0.0, "change_in_the_work_function_eV": -0.29, "atoms_around_the_adatom_A": "Al 0.00 0.00 0.00; Pd -1.44 -0.51 -1.79; Pd 1.44 -0.51 -1.79; Pd 0.00 1.91 -1.41; Pd 0.00 -2.79 -2.17; Pd -2.76 1.82 -1.46; Pd 2.76 1.82 -1.46; Pd 0.00 0.78 -3.86"}, "saddle of the descent by a hop": {"energy_over_the_terrace_site_eV": 0.668, "nearest_neighbours_A": "2 Pd at 2.31", "distance_beyond_the_edge's_row_A": 0.93, "height_over_the_edge's_row_A": 1.59, "most_displaced_atom_of_the_slab": "Pd, by 0.10 Å", "adatom's_Bader_charge_e": 1.1, "adatom's_Hirshfeld_moment_muB": 0.0, "change_in_the_work_function_eV": -0.29, "adatom's_rough_share_of_the_motion_along_the_path": 0.98, "atoms_around_the_adatom_A": "Al 0.00 0.00 0.00; Pd 1.45 -0.62 -1.69; Pd -1.45 -0.62 -1.69; Pd 0.00 -2.90 -2.03; Pd 0.00 0.72 -3.58; Pd 4.13 -0.63 -1.72; Pd 2.75 -2.94 -2.05; Pd -4.13 -0.63 -1.72; Pd -2.75 -2.94 -2.05"}, "saddle of the descent by exchange": {"energy_over_the_terrace_site_eV": 0.143, "nearest_neighbours_A": "1 Pd at 2.29, 2 Pd at 2.35", "distance_beyond_the_edge's_row_A": -1.08, "height_over_the_edge's_row_A": 1.45, "most_displaced_atom_of_the_slab": "Pd, by 0.69 Å", "adatom's_Bader_charge_e": 1.39, "adatom's_Hirshfeld_moment_muB": 0.0, "change_in_the_work_function_eV": -0.22, "adatom's_rough_share_of_the_motion_along_the_path": 0.38, "atoms_around_the_adatom_A": "Al 0.00 0.00 0.00; Pd -0.01 1.99 -1.13; Pd 1.43 -1.01 -1.57; Pd -1.44 -1.01 -1.56; Pd 2.68 1.34 -1.20; Pd -2.70 1.34 -1.21; Pd -0.01 0.33 -3.51; Pd -0.01 -3.29 -1.96"}, "site at the step's foot": {"energy_over_the_terrace_site_eV": -1.007, "nearest_neighbours_A": "1 Pd at 2.37, 2 Pd at 2.49, 2 Pd at 2.53", "distance_beyond_the_edge's_row_A": 2.23, "height_over_the_edge's_row_A": -0.25, "most_displaced_atom_of_the_slab": "Pd, by 0.18 Å", "adatom's_Bader_charge_e": 1.5, "adatom's_Hirshfeld_moment_muB": 0.0, "change_in_the_work_function_eV": -0.07, "atoms_around_the_adatom_A": "Al 0.00 0.00 0.00; Pd 0.00 -0.94 -2.18; Pd 1.37 1.42 -1.52; Pd -1.37 1.42 -1.52; Pd -1.37 -2.12 -0.08; Pd 1.37 -2.12 -0.08; Pd -2.75 -0.86 -2.02; Pd 2.76 -0.86 -2.02; Pd 0.00 3.75 -1.22"}, "saddle along the step's foot": {"energy_over_the_terrace_site_eV": -0.694, "nearest_neighbours_A": "2 Pd at 2.30, 2 Pd at 2.50", "distance_beyond_the_edge's_row_A": 2.11, "height_over_the_edge's_row_A": -0.31, "most_displaced_atom_of_the_slab": "Pd, by 0.25 Å", "adatom's_Bader_charge_e": 1.55, "adatom's_Hirshfeld_moment_muB": 0.0, "change_in_the_work_function_eV": -0.09, "adatom's_rough_share_of_the_motion_along_the_path": 0.83, "atoms_around_the_adatom_A": "Al 0.00 0.00 0.00; Pd 0.00 1.65 -1.60; Pd 0.00 -2.30 0.12; Pd 1.38 -0.80 -1.93; Pd -1.38 -0.80 -1.93; Pd 2.74 -2.14 -0.02; Pd -2.74 -2.14 -0.02; Pd -2.74 1.53 -1.54; Pd 2.74 1.53 -1.54; Pd 0.00 -3.18 -2.43; Pd 0.00 0.33 -4.05"}, "rearranged structure": {"energy_over_the_terrace_site_eV": -1.203, "nearest_neighbours_A": "1 Pd at 2.43, 1 Pd at 2.47, 1 Pd at 2.58, 1 Pd at 2.59, 1 Pd at 2.60, 1 Pd at 2.65, 1 Pd at 2.71, 1 Pd at 2.73", "distance_beyond_the_edge's_row_A": -0.06, "height_over_the_edge's_row_A": -0.11, "most_displaced_atom_of_the_slab": "Pd, by 2.36 Å, with its neighbours 1 Al at 2.43, 1 Pd at 2.58, 1 Pd at 2.66, 1 Pd at 2.70, 1 Pd at 2.96 Å", "adatom's_Bader_charge_e": 1.76, "adatom's_Hirshfeld_moment_muB": 0.0, "change_in_the_work_function_eV": -0.1, "atoms_around_the_adatom_A": "Al 0.00 0.00 0.00; Pd 1.00 2.15 0.53; Pd 0.02 -1.00 -2.26; Pd -1.32 1.40 -1.72; Pd -1.33 -2.22 -0.18; Pd 1.38 -2.19 -0.18; Pd -2.64 0.08 0.18; Pd 1.40 1.35 -1.89; Pd 2.72 0.11 0.17; Pd -2.71 -0.98 -2.26; Pd 2.78 -1.00 -2.27; Pd 0.01 3.74 -1.36"}}, "clean_surface": {"work_function_eV": {"PBEsol": 5.19, "r²SCAN+rVV10": 5.08, "RPBE": 4.87}, "largest_Hirshfeld_moment_of_an_atom_muB": {"PBEsol": 0.0, "r²SCAN+rVV10": 0.47, "RPBE": 0.37}}, "free_atom": {"moment_muB": {"PBEsol": 1.0, "r²SCAN+rVV10": 1.0, "RPBE": 1.0}}, "notes_on_the_results": {"doubts": ["The search met a structure in which the atom has gone beneath the surface, or displaced or reacted with its atoms, and which is 0.20 eV lower in PBEsol. So any barriers are those of a metastable adatom. In PBEsol that structure is the exchange's end.", "For the terrace site, saddle on the terrace, site at the brink, saddle of the descent by a hop, saddle of the descent by exchange, site at the step's foot, saddle along the step's foot, rearranged structure and clean slab, the program warned in PBEsol that it couldn't rule out a lower magnetic state.", "The clean slab is magnetic in r²SCAN+rVV10 (up to 0.47 μB on an atom) and RPBE (up to 0.37 μB on an atom), but not in PBEsol. That magnetism may be an error of the functional, which its values then carry."]}, "run_times": ["r²SCAN+rVV10 relaxation of a bulk metal in the DFT code (1 atoms): 9 s on 8 vCPUs (AMD EPYC).", "r²SCAN+rVV10 relaxation of a clean slab (96 atoms): 2,330 s on 16 vCPUs (Intel Xeon).", "PBEsol relaxation of a bulk metal in the DFT code (1 atoms): 7 s on 8 vCPUs (AMD EPYC).", "PBEsol relaxation of a clean slab, 2 runs (96 atoms): 336 to 835 s each on 16 vCPUs (AMD EPYC, AMD EPYC 9755).", "search for sites and paths on the learned potential PET-MAD-S v1.6.0 (97 atoms): 427 s on 8 vCPUs (AMD EPYC).", "PBEsol single points that steer the search in the DFT code, 5 runs (97 atoms): 9 to 18 s each on one H100.", "search for sites and paths on the learned potential PET-MAD-S v1.6.0, corrected to the DFT points so far, 2 runs (97 atoms): 402 to 427 s each on 8 vCPUs (Intel Xeon).", "PBEsol points that settle a minimum, and its search for lower states, in the DFT code, 4 runs (97 atoms): 52 to 58 s each on one H100.", "PBEsol points that settle a saddle, and its search for lower states, in the DFT code, 4 runs (97 atoms): 50 to 64 s each on one H100.", "PBEsol single point of a clean slab, with the search for lower states, in the DFT code (96 atoms): 1,041 s on 16 vCPUs (AMD EPYC).", "PBEsol states of a free atom in the DFT code (1 atoms): 65 s on 8 vCPUs (AMD EPYC).", "PBEsol single points for the adatom's vibrations in the DFT code, 6 runs (97 atoms): 21 to 26 s each on one H100.", "r²SCAN+rVV10 single point of a clean slab, with the search for lower states, in the DFT code (96 atoms): 1,230 s on 16 vCPUs (AMD EPYC 9755).", "r²SCAN+rVV10 states of a free atom in the DFT code (1 atoms): 222 s on 8 vCPUs (AMD EPYC).", "r²SCAN+rVV10 points that settle a minimum, and its search for lower states, in the DFT code, 3 runs (97 atoms): 42 to 50 s each on one H100.", "r²SCAN+rVV10 points that settle a saddle, and its search for lower states, in the DFT code, 4 runs (97 atoms): 48 to 51 s each on one H100.", "RPBE relaxation of a bulk metal in the DFT code (1 atoms): 12 s on 8 vCPUs (AMD EPYC).", "RPBE relaxation of a clean slab, 2 runs (96 atoms): 258 to 980 s each on 16 vCPUs (AMD EPYC 9755).", "RPBE single point of a clean slab, with the search for lower states, in the DFT code (96 atoms): 571 s on 16 vCPUs (AMD EPYC).", "RPBE states of a free atom in the DFT code (1 atoms): 41 s on 8 vCPUs (AMD EPYC).", "RPBE points that settle a minimum, and its search for lower states, in the DFT code, 3 runs (97 atoms): 33 to 40 s each on one H100.", "RPBE points that settle a saddle, and its search for lower states, in the DFT code, 4 runs (97 atoms): 45 to 52 s each on one H100."]}